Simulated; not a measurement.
{"formula": "Rh8Zn", "space_group": "I4/mmm", "property": "Bader charges", "method": {"name": "r²SCAN, with Bader's analysis of the density", "program": "our DFT code", "known_error": "In our tests on over 100 crystals, our DFT code's and VASP's mean charges of an element differed by 0.01 e in the median, and by about 0.3 e at most, in perchlorates, where our DFT code's match a calculation with all the electrons."}, "notes": ["A Bader charge is not an oxidation state: in a salt it's usually smaller, and in an alloy it also counts how the atoms share the space.", "Our own script averages the atoms' charges, and gives any maximum of the density on a bond between two like atoms of a non-metal or metalloid to those atoms.", "Electrons between the atoms, as in an electride, count as an atom's unless the density has a maximum there."], "caution": "The crystal's structure or ground state is in some doubt; see the notes after the results.", "structure": {"cell": {"a": 8.076, "c": 3.802}, "sites": [["Rh", "8h", 0.3324, 0.3324, 0], ["Rh", "8i", 0.334, 0, 0], ["Zn", "2a", 0, 0, 0]], "relaxed_in": "r²SCAN", "starting_structure": "a calculated one from the Open Quantum Materials Database"}, "values": {"mean_charges_e": {"Rh": -0.06, "Zn": 0.49}, "mean_basin_volumes_Å3": {"Rh": 14.2, "Zn": 10.5}}, "ground_state": {"method": "r²SCAN", "program": "our DFT code", "energy_above_hull_meV_per_atom": 58, "magnetic_order": "ferromagnetic"}, "notes_on_the_results": {"notes": ["The remaining notes are on the crystal's structure and ground state.", "DFT often gives a metal weak moments that the real one lacks, so this one's may not be real.", "The ground state leaves out spin–orbit coupling, which is strong on Rh, and can change or remove the moments, and with them the order and any gap."]}, "run_times": {"this_property": ["Our DFT code, r²SCAN single point with Bader charges (9 atoms, 648 k-points, spin-polarised): 61 s on 4 vCPUs (AMD EPYC)."]}}